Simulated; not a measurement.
{"formula": "BaGa2GeO6", "space_group": "C2/c", "property": "elastic stiffness", "method": {"name": "r²SCAN, from the stresses under small strains with the atoms relaxed, at 0 K", "program": "dft", "known_error": "In our tests of r²SCAN on semiconductors and insulators without moments, the bulk modulus was typically 6% from the measured one (167 crystals), and the shear modulus 4%, mostly too high (57)."}, "notes": ["The remaining notes are on the crystal's structure and ground state.", "The gap in r²SCAN is typically 20 to 30% too narrow, by our tests."], "caution": "Some of these results are doubtful; see the notes after them.", "structure": {"cell": {"a": 11.437, "b": 9.546, "c": 6.595, "beta": 122.06}, "sites": [["Ba", "4e", 0, 0.1972, 0.25], ["Ga", "8f", 0.2046, 0.4414, 0.1339], ["Ge", "4e", 0, 0.8153, 0.25], ["O", "8f", 0.104, 0.0813, 0.6888], ["O", "8f", 0.1092, 0.2759, 0.0106], ["O", "8f", 0.1722, 0.445, 0.3846]], "relaxed_in": "r²SCAN", "starting_structure": "a calculated one from the Alexandria database"}, "values": {"bulk_modulus_GPa": null, "shear_modulus_GPa": null, "young_modulus_GPa": null, "poisson_ratio": null, "elastically_stable": null, "elastic_constants_GPa": null, "density_g_per_cm3": 4.85}, "ground_state": {"method": "r²SCAN", "program": "dft", "energy_above_hull_meV_per_atom": 102, "magnetic_order": "none"}, "notes_on_the_results": {"notes": ["A strain of about 1% moves atoms by up to 0.26 Å, too far for the stresses to be taken as linear in it, so there are no reliable elastic constants. The crystal is very soft along that motion, or unstable. Atoms of the site Ba move furthest, one of them roughly along [102], under the strain ε₅ = +1.5%, ε₆ = −1.5% (x along a and y in the plane of a and b).", "A linear fit to the stresses all the same gives, in GPa, C₁₁ = 106, C₁₂ = 47.5, C₁₃ = 59.1, C₂₂ = 77.6, C₂₃ = 39.7, C₃₃ = 141, C₄₄ = 24.5, C₅₅ = 47.0, C₆₆ = −8.4, C₁₅ = −9.6, C₂₅ = 1.4, C₃₅ = −38.2, C₄₆ = −14.9 (atoms relaxed under strains of about 1%, x along a and y in the plane of a and b). By those the crystal would be mechanically unstable, but such a fit can't show that it is. These numbers may be far off, and don't count as results."]}, "run_times": {"this_property": ["r²SCAN relaxation in a fixed cell for the elastic constants, 8 runs (20 atoms, 75 k-points): from 16 s (5 steps) to 34 s (7 steps) on 16 vCPUs, summing to 3.6 min."]}}